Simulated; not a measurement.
{"formula": "MnAuZn3", "space_group": "Cmcm", "property": "Mössbauer parameters", "of": {"nucleus": "197Au"}, "method": {"name": "r²SCAN", "program": "dft", "known_error": "Those of linear gold(I) were 11 to 38% too small, and those of square-planar gold(III) up to 1.9 mm/s off, most of all where the measured one is near zero. These runs use the DFT code's usual PAW data, as the ground state did."}, "notes": ["The hyperfine field rests on the calculated magnetic order, leaves out its orbital and dipolar parts, which can be as large, and isn't given as a value. It has hardly been tested at this nucleus, and may be several times off.", "Spin–orbit coupling is left out, which can move the gradients at and beside Au. In our tests it moved some heavy elements' by next to nothing, and Bi's in Bi₂Se₃ by over half.", "The gradients are those of the magnetic state, whose order, uneven filling of the orbitals or slight distortion can give a site a gradient or an asymmetry that the structure's symmetry forbids.", "The line was fitted to shifts from −1.47 to +2.45 mm/s, so one outside that range may be further off.", "The remaining notes are on the crystal's structure and ground state.", "r²SCAN can give a metal moments that are too large, or that the real one lacks, and can choose the wrong order."], "caution": "The crystal's structure or ground state is in some doubt; see the notes after the results.", "values": {"sites": {"Au": {"isomer_shift_mm_per_s": null, "quadrupole_splitting_mm_per_s": 0.81, "Vzz_1e21_V_per_m2": 7.66, "asymmetry": 0.09, "Vzz_axis": "at 57° to its shortest bond (to Zn)", "contact_hyperfine_field_T": null}}}, "structure": {"cell": {"a": 3.922, "b": 19.417, "c": 3.903}, "sites": [["Mn", "4c", 0, 0.1466, 0.25], ["Au", "4c", 0, 0.3479, 0.25], ["Zn", "4c", 0, 0.5495, 0.25], ["Zn", "4c", 0, 0.7498, 0.25], ["Zn", "4c", 0, 0.9544, 0.25]], "relaxed_in": "r²SCAN", "starting_structure": "a calculated one from the Alexandria database"}, "ground_state": {"method": "r²SCAN", "program": "dft", "energy_above_hull_meV_per_atom": 40, "magnetic_order": "antiferromagnetic"}, "notes_on_the_results": {"notes": ["The parameters are for atoms at rest. Velocities are for the γ ray of 77.3 keV. The splitting has the sign of eQVzz, for the ground level's tabulated quadrupole moment Q of +547 mb (Stone, IAEA, INDC(NDS)-0833, 2021).", "At Au the isomer shift comes out as +3.27 mm/s.", "At Au, a coarser mesh of k-points changes the quadrupole splitting by 0.05 mm/s.", "At Au the calculation gives a contact hyperfine field of size 17.2 T.", "By Löwdin's projections in the DFT code, Au's d orbitals hold 9.71 electrons, and dxy + dx²−y² − (dxz + dyz)/2 − dz² is −0.02, with z along the axis of Vzz. These counts move charge from anions to cations, so they compare only between sites with like neighbours, and to about 0.03 electron. A positive imbalance makes Vzz more positive, but uneven p orbitals, which aren't counted, often outweigh it.", "The isomer shift is against a source in Pt, from the density at the nucleus by a straight line that is fitted to the measured shifts of 12 sites. It misses those by nearly a fifth of their range, so the shift isn't given as a value.", "The remaining notes are on the crystal's structure and ground state.", "In its magnetic order, a distortion strains the crystal by up to 0.5%, which is averaged out in the structure that is given."]}, "run_times": {"this_property": ["r²SCAN single point with electric field gradients (20 atoms, 660 k-points, spin-polarised): 5.0 min on 16 vCPUs (Intel Xeon).", "r²SCAN single point with electric field gradients on a coarser k-mesh as a check, 3 runs (20 atoms, 320 k-points, spin-polarised): 66 s to 2.6 min each on 16 vCPUs (Intel Xeon), summing to 6.2 min.", "r²SCAN search for the lowest filling of the orbitals with electric field gradients on a coarser k-mesh as a check (20 atoms, 320 k-points, spin-polarised): 3.6 min on 16 vCPUs (Intel Xeon).", "r²SCAN single point (20 atoms, 288 k-points, spin-polarised): 75 s on 16 vCPUs (AMD EPYC).", "Together these used 4.2 vCPU-hours."]}}